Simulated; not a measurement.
{"formula": "Na2AuSb", "space_group": "Cmcm", "property": "Seebeck coefficient against doping and temperature", "of": {"carriers": "holes"}, "method": {"name": "Boltzmann equation at a constant relaxation time, on r²SCAN's bands with spin–orbit coupling and without rVV10", "program": "The DFT code and BoltzTraP2 26.3.1", "known_error": "In our tests on 18 doped crystals with gaps under 1 eV in r²SCAN, it missed 76 measured coefficients by 24 μV/K in the median, and nine in ten by under 100."}, "notes": ["BoltzTraP2 interpolated the bands from 532 k-points that symmetry leaves distinct, and misses further points near the edges by about 1 meV.", "The undoped values hang on the gap, and the coefficient above all on the assumption that electrons and holes have the same relaxation time. At 300 K they hold only for a perfect crystal, since a real one's defects can outnumber so few carriers.", "Each mass is that of one parabolic band with as many holes and the same conductivity or Seebeck coefficient. Those are of the holes alone, and count the undoped crystal's own among them.", "The values without an axis are for grains of all orientations side by side.", "While one sign of carrier conducts, the coefficient depends on how the relaxation time changes with energy, and not on its length. The second set of values has scattering in proportion to the density of states, which in doped crystals missed measurements by more, nearly always falling short, and sometimes had the wrong sign.", "The highest power factor is sought among the dopings of 10¹⁷ to 10²¹ per cm³ that give the coefficient the carriers' own sign, and leave the Fermi level within 0.5 eV of the gap.", "Doping only moves the Fermi level in the static crystal's bands, which is crude at 10²¹ per cm³. Phonon drag and polarons are left out, and whether the crystal can be so doped or so heated isn't calculated.", "The remaining notes are on the crystal's structure and ground state.", "Without spin–orbit coupling, a narrow gap in r²SCAN+rVV10 of a compound of Sb, Te, Hg or Tl can be too wide as well as too narrow.", "With spin–orbit coupling a gap in r²SCAN+rVV10 is usually too narrow, so it needn't be nearer the real one than the gap without."], "caution": "Some of these results are doubtful; see the notes after them.", "values": {"net_doping_per_cm3": [1e+18, 1e+19, 1e+20, 1e+21], "seebeck_coefficient_microvolt_per_K": {"300 K": [537, 340, 155, 28], "600 K": [156, 396, 222, 73], "900 K": [-34, 140, 264, 112]}, "seebeck_coefficient_with_scattering_by_density_of_states_microvolt_per_K": {"300 K": [454, 266, 115, -3], "600 K": [-229, 270, 178, 15], "900 K": [-211, -142, 180, 43]}, "seebeck_coefficient_by_axis_microvolt_per_K": {"a": {"300 K": [486, 293, 120, 24], "600 K": [-3, 349, 192, 66], "900 K": [-146, 6, 234, 108]}, "b": {"300 K": [542, 347, 165, 77], "600 K": [36, 427, 273, 179], "900 K": [-54, 150, 363, 217]}, "c": {"300 K": [542, 346, 157, 23], "600 K": [186, 398, 220, 56], "900 K": [-18, 153, 254, 88]}}, "conductivity_over_relaxation_time_1e18_per_ohm_m_s": {"300 K": [0.094, 0.94, 8.8, 51], "600 K": [0.22, 0.79, 7.4, 49], "900 K": [1.3, 1.4, 6.2, 45]}, "conductivity_over_relaxation_time_by_axis_1e18_per_ohm_m_s": {"a": {"300 K": [0.029, 0.27, 2.0, 7.5], "600 K": [0.061, 0.17, 1.4, 7.3], "900 K": [0.38, 0.34, 1.1, 6.9]}, "b": {"300 K": [0.017, 0.16, 1.6, 14], "600 K": [0.056, 0.16, 1.6, 19], "900 K": [0.45, 0.44, 1.9, 24]}, "c": {"300 K": [0.24, 2.4, 23, 130], "600 K": [0.54, 2.0, 19, 120], "900 K": [3.2, 3.4, 16, 110]}}, "undoped_seebeck_coefficient_microvolt_per_K": {"300 K": -1, "600 K": -33, "900 K": -54}, "undoped_seebeck_coefficient_with_scattering_by_density_of_states_microvolt_per_K": {"300 K": -542, "600 K": -297, "900 K": -215}, "undoped_seebeck_coefficient_by_axis_microvolt_per_K": {"a": {"300 K": -128, "600 K": -172, "900 K": -160}, "b": {"300 K": -257, "600 K": -153, "900 K": -76}, "c": {"300 K": 46, "600 K": -1, "900 K": -38}}, "undoped_conductivity_over_relaxation_time_1e18_per_ohm_m_s": {"300 K": 0.0017, "600 K": 0.21, "900 K": 1.4}, "undoped_conductivity_over_relaxation_time_by_axis_1e18_per_ohm_m_s": {"a": {"300 K": 0.00061, "600 K": 0.067, "900 K": 0.39}, "b": {"300 K": 0.00044, "600 K": 0.061, "900 K": 0.45}, "c": {"300 K": 0.0041, "600 K": 0.52, "900 K": 3.2}}, "undoped_carriers_of_each_sign_per_cm3": {"300 K": 8200000000000000.0, "600 K": 1.1e+18, "900 K": 8.1e+18}, "fermi_level_below_the_valence_band_top_eV": {"300 K": [-0.09, -0.02, 0.05, 0.24], "600 K": [-0.21, -0.12, 0.01, 0.22], "900 K": [-0.25, -0.21, -0.05, 0.19]}, "conductivity_mass_in_electron_masses": {"300 K": [0.3, 0.3, 0.32, 0.56], "600 K": [0.36, 0.37, 0.38, 0.58], "900 K": [0.44, 0.44, 0.46, 0.62]}, "seebeck_mass_in_electron_masses": {"300 K": [1.4, 1.4, 1.4, 0.92], "600 K": [1.3, 1.3, 1.2, 1.3], "900 K": [1.3, 1.3, 1.3, 1.4]}, "highest_power_factor_over_relaxation_time_1e10_W_per_m_K2_s": {"300 K": 21, "600 K": 39, "900 K": 60}, "doping_at_that_power_factor_per_cm3": {"300 K": 9e+19, "600 K": 2e+20, "900 K": 4e+20}, "seebeck_coefficient_at_that_power_factor_microvolt_per_K": {"300 K": 161, "600 K": 172, "900 K": 160}, "gap_of_these_bands_eV": 0.38}, "structure": {"cell": {"a": 9.181, "b": 7.519, "c": 5.82}, "sites": [["Na", "8g", 0.1784, 0.3365, 0.25], ["Au", "4a", 0, 0, 0], ["Sb", "4c", 0, 0.7019, 0.25]], "relaxed_in": "r²SCAN+rVV10", "starting_structure": "a measured one from the Crystallography Open Database"}, "ground_state": {"method": "r²SCAN+rVV10", "program": "dft", "energy_above_hull_meV_per_atom": 0, "magnetic_order": "none"}, "notes_on_the_results": {"notes": ["The undoped crystal's own electrons and holes change the coefficient by 10 μV/K or more up to 10¹⁹ per cm³ at 600 K and up to 10¹⁹ at 900 K, and the second set's often at heavier doping and lower temperature too. Those values, of which some even have their sign reversed, hang on the gap, and on giving electrons and holes the same relaxation time. r²SCAN usually makes a gap too narrow. HSE06 gives these bands a gap of 0.53 eV.", "The bands have a gap of 0.38 eV, against a gap of 0.52 eV without spin–orbit coupling.", "Within 0.3 eV of their top, the valence bands have maxima at the zone-boundary point k = (1, 0, 0) (one valley) and at a point near k = (0, 0.56, 0) (2 valleys, 0.01 eV lower). Here k is in the reciprocal axes of the conventional cell. Valleys with a barrier of under 15 meV between them count as one."]}, "run_times": {"this_property": ["r²SCAN single point, 2 runs (8 atoms): 9 s (48 k-points) and 17 s (192 k-points) on 4 vCPUs (Intel Xeon).", "r²SCAN single point with band energies, 2 runs (8 atoms, 120 k-points): 19 s (bands at 64 k-points) and 23 s (bands at 118 k-points) on 4 vCPUs (AMD EPYC).", "r²SCAN+SOC single point with band energies, 4 runs (8 atoms, 96 k-points): from 13 s (bands at 42 k-points) to 27 s (bands at 139 k-points) on 16 vCPUs (Intel Xeon), summing to 88 s.", "BoltzTraP2, band interpolation and Boltzmann transport (8 atoms, 6 bands, 532 irreducible k-points): 12 s on 4 vCPUs (AMD EPYC).", "BoltzTraP2, band interpolation and search for valleys (8 atoms, 6 bands, 532 irreducible k-points): 11 s on 4 vCPUs (AMD EPYC).", "Together these used 30 vCPU-minutes."]}}